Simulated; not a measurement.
{"formula": "Rb4(O2)2Cl", "space_group": "P2/m", "property": "magnetic ground state among collinear orders", "method": {"name": "r²SCAN+rVV10", "program": "dft", "known_error": "On insulators without a U in our tests, it told rightly whether a magnet has a net moment or is an antiferromagnet in 124 of 135, missed measured ordered moments by 0.4 μB on average, and gave an order to 9 of 22 that really have none. Its competing phases and elements may have used any of our builds. Put on one zero, their energies agreed within 0.13 meV per atom in nine of ten, but about one magnetic run in fifty ended in another state."}, "notes": ["The moments are spins alone, and a site's is that within a sphere whose radius is about 0.4 of its atom's shortest bond.", "A label such as O2 counts that element's sites, in the structure's order.", "Where the moments lie on non-metals, the gap in r²SCAN+rVV10 can be far narrower than a hybrid functional's."], "caution": "Some of these results are doubtful; see the notes after them.", "values": {"magnetic_order": "antiferromagnetic", "kind_of_order_is_decided_in_this_method": false, "net_moment_μB_per_formula_unit": 0.0, "site_moments_μB": {"O2": [0.32, -0.32]}, "list_of_orders": [{"order": "the ground state's order (spins opposed in all of the O2–O2 pairs at 4.19 Å, none at 6.62 Å, all at 7.30 Å and none at 7.34 Å)", "energy_meV_per_magnetic_atom": -0.4}, {"order": "spins opposed in all of the O2–O2 pairs at 4.19 Å, all at 6.62 Å, none at 7.30 Å and all at 7.34 Å", "energy_meV_per_magnetic_atom": -0.4}, {"order": "spins opposed in all of the O2–O2 pairs at 4.19 Å, all at 6.62 Å, all at 7.30 Å and all at 7.34 Å", "energy_meV_per_magnetic_atom": -0.4}, {"order": "spins opposed in all of the O2–O2 pairs at 4.19 Å, none at 6.62 Å, none at 7.30 Å and none at 7.34 Å", "energy_meV_per_magnetic_atom": -0.4}, {"order": "parallel spins", "energy_meV_per_magnetic_atom": 0}]}, "structure": {"cell": {"a": 7.34, "b": 4.188, "c": 8.034, "beta": 105.58}, "sites": [["Rb", "2m", 0.1845, 0, 0.6909], ["Rb", "2n", 0.2668, 0.5, 0.222], ["Cl", "1a", 0, 0, 0], ["O", "2n", 0.0693, 0.5, 0.4475], ["O", "2n", 0.425, 0.5, 0.9311]], "relaxed_in": "r²SCAN+rVV10", "starting_structure": "a calculated one from the Alexandria database"}, "ground_state": {"method": "r²SCAN+rVV10", "program": "dft", "energy_above_hull_meV_per_atom": 92}, "notes_on_the_results": {"notes": ["By their coarse meshes of k-points, the list's energies can be several meV off.", "The lowest orders that were compared lie within 1 meV per magnetic atom of each other, so in this method the crystal would order only below about 10 K, if at all, unless other pairs of spins couple more strongly.", "The magnetic order is undecided, since the lowest states are too close to rank with confidence. One of them has a net moment of 1.0 μB per formula unit, and the values are for another. Spins are parallel out to 1.33 Å, and opposed in all of the O2–O2 pairs at 4.19 Å and in all at 4.40 Å. The spins form alternating (011) layers, 3.7 Å apart.", "This is the lowest state found from nine collinear starts. The list's distances and energies, per magnetic atom, are from rougher runs with fewer k-points, on the structure relaxed from parallel spins. With the full k-points, and relaxed only where that promised a gain, this state lies 0.4 meV per magnetic atom below parallel spins. Relaxing this order promised next to no gain, so its structure is the one to which the parallel start relaxed. The gap depends on the order: in r²SCAN+rVV10 and on the same k-points, another state, with a net moment of 1.0 μB per formula unit, has a gap that is 0.09 eV narrower. The list leaves out further states, from 0.0 up. The atoms that count as magnetic here are half of the O."]}}